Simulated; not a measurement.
{"material": "Im-3m Fe(100) on I4/mcm Hf₂Si(001)", "family": "joints between two conductors", "design": {"substrate": "Hf2Si", "film": "Fe", "fit": 1}, "method": "One abrupt interface between two stoichiometric slabs in vacuum, at 0 K, with the film strained to the substrate. Indices are on the axes of each space group's standard setting. Each crystal was relaxed beforehand in r²SCAN+rVV10 in VASP. The learned potential PET-MAD ranked its faces and endings, and with D3 chose the arrangement, and but for magnetic metals and some other magnets set the film's thinning and inner displacements and each slab's far face, which DFT holds as they are. r²SCAN+rVV10 in our DFT code (PAW, 480 eV, dipole correction) relaxed up to 6 Å on each side of the interface, and the same atoms of each slab alone, for up to three pairs of endings. The values are those of the pair with the highest work of separation less the cost of its two cuts, which is the potential's less what the bare slabs gain in DFT.", "check_against_measurements": {"summary": "The works were compared with published values for 30 pairs. The 6 pairs of solid elements, whose values rest on estimated surface energies, were 0.27 J/m² off (root mean square), but the 24 of a metal on a carbide, nitride or boride, mostly measured as liquid drops and then raised by 28% (the median by which the solid metals' calculated surface energies exceed their liquids' measured surface tensions), were 1.3 J/m² too high on average, and their differences hardly beat predicting none (1.15 against 1.26 J/m²). The work functions of 41 faces, nearly all of elements, were 0.31 eV off, and 0.11 eV too low on average. Works between other compounds, and the distance, are unchecked. About a fifth of the library was added after this comparison: most of its magnets, ordered alloys and semimetals, every crystal of over 24 atoms, and those with Pr, Nd or a noble gas.", "properties": {"work of separation": {"bar": "missed, with an error in a change of 1.18 J/m², against a bar of 0.45 and 1.44 for predicting no change", "least_change_taken_as_resolved": "1.45 J/m²"}, "contact potential": {"bar": "missed, with an error in a change of 0.41 eV, against a bar of 0.30 and 0.82 for predicting no change", "least_change_taken_as_resolved": "0.45 eV"}}}, "warnings": ["Nothing tests how far the two crystals would react in time, or whether this interface could be grown. Other faces, endings or oxygen contents can give very different values."], "substrate": {"formula": "Hf2Si", "space_group": "I4/mcm", "lattice_lengths_A": [6.538, 6.538, 5.157], "face": "(001)", "cells_in_the_ending": 1, "outer_planes_before_relaxing": "Si, Hf₄ at 1.3 Å, Si₂ at 2.6 Å (the cut goes through a plane of Si₂, and leaves it partly filled, with Si)", "on_the_relaxed_bare_face": "each element's outermost atom lies at a depth of 0.0 Å for Si and 1.2 Å for Hf", "bare_work_function_eV": 4.43}, "film": {"formula": "Fe", "space_group": "Im-3m", "lattice_lengths_A": [2.855, 2.855, 2.855], "face": "(100)", "cells_in_the_ending": 1, "outer_planes_before_relaxing": "Fe, Fe at 1.4 Å, Fe at 2.9 Å", "note": "The lattice lengths are the unstrained crystal's, and the bare levels the strained film's.", "bare_work_function_eV": 3.8}, "fit": "5 cells of Fe(100) on 1 of Hf₂Si(001), with [012] along [100], in 42.7 Å² and 75 atoms; the film is strained by +2.4% and +2.4% in the plane and −2.6% along its normal", "values": {"work_of_separation_J_per_m2": 4.56, "shortest_distance_across_A": 2.38, "contact_potential_eV": -0.63}, "standard_errors": {}, "definitions": {"work_of_separation_J_per_m2": "The energy to part the interface into two relaxed slabs, with the film still strained.", "shortest_distance_across_A": "The shortest distance between an atom of the substrate and one of the film.", "contact_potential_eV": "The film's work function less the substrate's, on the bare faces that join."}, "search": ["the learned potential PET-MAD, with D3's dispersion, relaxed 32 placings of 3 pairs of endings, and has a work of separation of 6.24 J/m² for this one", "Hf₂Si ends, before relaxing and in one cell of its face, in Si, Hf₄ at 1.3 Å, Si₂ at 2.6 Å (the cut goes through a plane of Si₂, and leaves it partly filled, with Si)", "the potential has no spin, and was given Cr in place of Fe", "in the search, ferromagnetic Fe kept its bulk's structure throughout"], "other_endings": ["in the same DFT with Hf₂Si ending in Hf₄, Si₂ at 1.3 Å, Hf₄ at 2.6 Å, which ranks 0.50 J/m² behind: contact potential −0.55 eV and work of separation 4.09 J/m², with a bare work function of 4.35 eV for Hf₂Si and Fe–Hf nearest across (its joined cell's furthest atom, of Fe, moved 0.27 Å)", "in the same DFT with Hf₂Si ending in Si₂, Hf₄ at 1.3 Å, Si₂ at 2.6 Å, which ranks 0.85 J/m² behind: contact potential −1.04 eV and work of separation 3.74 J/m², with a bare work function of 4.84 eV for Hf₂Si and Fe–Si nearest across (its joined cell's furthest atom, of Si, moved 1.75 Å; less sure, for a rearranged joined cell)"], "bonding": "shortest distance across 2.38 Å (Fe–Si, the film's atom first); contacts within 1.17 times their covalent radii and 0.7 Å of both atoms' shortest: Fe–Si 11.7 per nm² at 2.38–2.39 Å, Fe–Hf 46.8 per nm² at 2.73–3.37 Å", "structure": {"cell_A": [[6.538, 0.0, 0.0], [0.0, 6.538, 0.0], [0.0, 0.0, 38.4]], "symbols": "Si Hf Hf Hf Hf Si Si Hf Hf Hf Hf Si Si Hf Hf Hf Hf Si Si Hf Hf Hf Hf Si Si Hf Hf Hf Hf Si Fe Fe Fe Fe Fe Fe Fe Fe Fe Fe Fe Fe Fe Fe Fe Fe Fe Fe Fe Fe Fe Fe Fe Fe Fe Fe Fe Fe Fe Fe Fe Fe Fe Fe Fe Fe Fe Fe Fe Fe Fe Fe Fe Fe Fe", "substrate_atoms": 30, "positions_from_the_learned_potential_A": [[3.27, 3.27, 6.85], [5.45, 2.21, 8.07], [1.1, 4.33, 8.07], [4.33, 5.45, 8.07], [2.2, 1.1, 8.07], [0.0, 6.54, 9.26], [3.27, 3.27, 9.33], [2.24, 5.52, 10.57], [4.29, 1.02, 10.57], [1.02, 2.24, 10.57], [5.52, 4.29, 10.57], [3.27, 3.27, 11.9], [0.0, 0.0, 11.86], [5.52, 2.25, 13.17], [1.02, 4.29, 13.17], [4.29, 5.52, 13.17], [2.25, 1.02, 13.17], [0.0, 6.54, 14.45], [3.27, 3.27, 14.44], [2.24, 5.52, 15.73], [4.29, 1.02, 15.72], [1.02, 2.24, 15.73], [5.52, 4.29, 15.73], [3.27, 3.27, 16.96], [6.54, 6.54, 17.05], [5.56, 2.12, 18.45], [0.97, 4.41, 18.45], [4.41, 5.56, 18.45], [2.12, 0.97, 18.46], [3.27, 3.27, 19.32], [5.23, 3.92, 31.55], [4.57, 5.88, 30.16], [5.23, 3.92, 28.77], [4.57, 5.88, 27.38], [5.23, 3.92, 25.99], [4.57, 5.88, 24.6], [5.23, 3.92, 23.21], [4.57, 5.88, 21.82], [5.23, 3.92, 20.43], [6.53, 6.54, 31.55], [5.88, 1.96, 30.16], [6.53, 6.54, 28.77], [5.88, 1.96, 27.38], [6.53, 6.54, 25.99], [5.88, 1.96, 24.6], [6.53, 6.54, 23.21], [5.88, 1.96, 21.82], [6.53, 6.54, 20.43], [2.61, 5.23, 31.55], [1.96, 0.65, 30.16], [2.61, 5.23, 28.77], [1.96, 0.65, 27.38], [2.61, 5.23, 25.99], [1.96, 0.65, 24.6], [2.61, 5.23, 23.21], [1.96, 0.65, 21.82], [2.61, 5.23, 20.43], [3.92, 1.31, 31.55], [3.26, 3.27, 30.16], [3.92, 1.31, 28.77], [3.26, 3.27, 27.38], [3.92, 1.31, 25.99], [3.26, 3.27, 24.6], [3.92, 1.31, 23.21], [3.26, 3.27, 21.82], [3.92, 1.31, 20.43], [1.3, 2.62, 31.55], [0.65, 4.58, 30.16], [1.3, 2.62, 28.77], [0.65, 4.58, 27.38], [1.3, 2.62, 25.99], [0.65, 4.58, 24.6], [1.3, 2.62, 23.21], [0.65, 4.58, 21.82], [1.3, 2.62, 20.43]], "relaxed_positions_A": [[3.27, 3.27, 6.85], [5.45, 2.21, 8.07], [1.1, 4.33, 8.07], [4.33, 5.45, 8.07], [2.2, 1.1, 8.07], [0.0, 6.54, 9.26], [3.27, 3.27, 9.33], [2.24, 5.52, 10.57], [4.29, 1.02, 10.57], [1.02, 2.24, 10.57], [5.52, 4.29, 10.57], [3.27, 3.27, 11.9], [0.0, 0.0, 11.86], [5.52, 2.25, 13.17], [1.02, 4.29, 13.17], [4.29, 5.52, 13.17], [2.25, 1.02, 13.17], [-0.0, 6.54, 14.45], [3.27, 3.27, 14.45], [2.25, 5.51, 15.74], [4.29, 1.02, 15.74], [1.02, 2.25, 15.74], [5.51, 4.29, 15.74], [3.27, 3.27, 17.03], [6.54, 6.54, 17.07], [5.54, 2.15, 18.4], [0.99, 4.39, 18.4], [4.38, 5.54, 18.4], [2.15, 1.0, 18.4], [3.27, 3.27, 19.47], [5.23, 3.92, 31.49], [4.57, 5.88, 30.1], [5.23, 3.92, 28.71], [4.57, 5.88, 27.32], [5.23, 3.92, 25.93], [4.58, 5.89, 24.55], [5.24, 3.92, 23.17], [4.6, 5.88, 21.75], [5.32, 3.96, 20.44], [6.53, 6.54, 31.49], [5.88, 1.96, 30.1], [6.53, 6.54, 28.71], [5.88, 1.96, 27.32], [6.53, 6.54, 25.93], [5.88, 1.95, 24.55], [6.53, 6.54, 23.14], [5.87, 1.94, 21.75], [6.53, 6.54, 20.18], [2.61, 5.23, 31.49], [1.96, 0.65, 30.1], [2.61, 5.23, 28.71], [1.96, 0.65, 27.32], [2.61, 5.23, 25.93], [1.95, 0.65, 24.55], [2.61, 5.24, 23.17], [1.93, 0.66, 21.75], [2.58, 5.33, 20.44], [3.92, 1.31, 31.49], [3.26, 3.27, 30.1], [3.92, 1.31, 28.71], [3.26, 3.27, 27.32], [3.92, 1.31, 25.93], [3.26, 3.27, 24.56], [3.92, 1.29, 23.17], [3.27, 3.27, 21.87], [3.95, 1.21, 20.44], [1.3, 2.62, 31.49], [0.65, 4.58, 30.1], [1.3, 2.62, 28.71], [0.65, 4.58, 27.32], [1.3, 2.62, 25.93], [0.65, 4.58, 24.55], [1.29, 2.61, 23.17], [0.66, 4.6, 21.75], [1.21, 2.58, 20.44]], "largest_force_eV_per_A": 0.072}, "run_times": ["structure search with the learned potential PET-MAD and D3 (75 atoms): 139 s on 16 vCPUs (AMD EPYC).", "r²SCAN+rVV10 relaxation of a slab in our DFT code, 7 runs (30 to 75 atoms): 79 to 3,603 s each on 16 vCPUs (Intel Xeon).", "r²SCAN+rVV10 single point of a slab in our DFT code, 3 runs (75 atoms): 396 to 656 s each on 60 vCPUs (Intel Xeon).", "r²SCAN+rVV10 single point of a slab in our DFT code, 4 runs (30 to 45 atoms): 48 to 111 s each on 16 vCPUs (Intel Xeon).", "r²SCAN+rVV10 single point of a slab in our DFT code, with no result as it stopped with an error, 6 runs: 476 to 990 s each on 16 vCPUs (AMD EPYC, Intel Xeon)."]}